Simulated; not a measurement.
{"formula": "Co2SiO4", "space_group": "Fd-3m", "property": "phonon spectrum", "method": {"name": "harmonic phonons by finite displacements in r²SCAN+U", "program": "The DFT code for the forces and phonopy 4.13 for the interpolation, with our own scripts for the force constants and sums", "known_error": "In our tests of r²SCAN on magnetic insulators, mostly with a U, the highest optical frequency at Γ, without any longitudinal shift, was typically 1% from the measured one and at worst 35% (17 crystals), and the entropy, which lacks the spins' part, up to 22% too low (4)."}, "notes": ["The force constants are from frozen waves at 6 distinct wavevectors, on a superlattice that is at least 11 Å across.", "Its magnetic state has less symmetry than its space group, as has any distortion that comes with it, which can split modes, and where it makes two kinds of one named point, the softer is listed.", "The LO–TO splitting is from Born charges and ε∞ found by perturbation theory with PBEsol+U, on the crystal as relaxed in PBEsol+U, with a U of 3.32 eV on Co, so the longitudinal modes and the highest frequency are less sure than the rest.", "The optical frequencies at Γ are without the shift of the longitudinal modes.", "The sums over the modes are given whether or not the crystal survives to each temperature, and leave out anharmonicity, thermal expansion and the spins' part.", "An instability between the calculated wavevectors could be missed, as could a weak one to a uniform strain.", "The Debye temperature is that of a Debye spectrum with the same mean frequency, and can lie far from the usual one, which rests on the sound waves.", "The dispersion's lines are in the reciprocal axes of the conventional cell, and run from Γ up to the wave that doubles the primitive cell. A point with * is interpolated, which is least sure for the lowest branches, and can make a real mode imaginary. At ζ = 0 the longitudinal modes have their shift for that direction. The moments make some equivalent directions unlike. Each line is only one of those, and its indices don't say which.", "The remaining notes are on the crystal's structure and ground state.", "In our tests on oxides, the gap in r²SCAN with a U missed measured ones by 0.5 eV on average, and was about as often too wide as too narrow.", "r²SCAN+U can choose the wrong magnetic order, or give one to a crystal that really has none."], "caution": "Some of these results are doubtful; see the notes after them.", "structure": {"origin_choice": 2, "cell": {"a": 8.152}, "sites": [["Co", "16c", 0, 0, 0], ["Si", "8b", 0.375, 0.375, 0.375], ["O", "32e", 0.2578, 0.2578, 0.2578]], "relaxed_in": "r²SCAN+U (U = 2.3 eV on Co)", "starting_structure": "a calculated one from the Materials Project"}, "values": {"has_imaginary_modes": false, "highest_frequency_cm-1": 949, "optical_frequencies_at_gamma_cm-1": [137, 146, 159, 212, 212, 214, 219, 222, 289, 291, 292, 293, 294, 296, 306, 312, 330, 335, 345, 346, 388, 393, 397, 493, 496, 497, 506, 506, 566, 570, 575, 782, 792, 798, 799, 805, 805, 815, 836], "highest_longitudinal_frequency_at_gamma_cm-1": 933, "frequencies_at_zone_boundary_cm-1": {"L": [127, 130, 132, 134, 139, 183, 185, 203, 211, 221, 231, 249, 261, 275, 322, 329, 336, 339, 349, 357, 362, 363, 374, 384, 412, 414, 466, 472, 491, 496, 548, 552, 564, 569, 790, 797, 799, 805, 808, 810, 839, 930], "X": [129, 150, 151, 156, 177, 184, 193, 196, 210, 212, 259, 262, 263, 266, 312, 312, 312, 314, 341, 343, 364, 366, 395, 404, 457, 465, 466, 471, 476, 481, 532, 536, 562, 567, 776, 792, 806, 807, 808, 827, 885, 890]}, "dispersion_cm-1": {"(ζ, 0, 0)": {"ζ = 0": [0, 0, 0, 137, 146, 159, 212, 212, 214, 219, 222, 289, 291, 292, 293, 294, 296, 307, 319, 331, 345, 346, 388, 393, 396, 399, 493, 497, 505, 506, 520, 566, 570, 575, 782, 792, 798, 803, 805, 810, 836, 927], "ζ = 1/2*": [84, 86, 148, 153, 155, 168, 186, 204, 205, 212, 227, 274, 277, 280, 299, 328, 329, 330, 338, 339, 342, 346, 393, 397, 404, 419, 479, 481, 493, 499, 522, 556, 568, 572, 782, 789, 794, 809, 815, 827, 839, 921], "ζ = 1": [142, 149, 151, 153, 180, 185, 192, 196, 212, 212, 257, 260, 263, 266, 311, 312, 312, 313, 340, 343, 366, 367, 399, 402, 458, 461, 466, 471, 480, 480, 533, 534, 562, 564, 783, 785, 806, 808, 814, 820, 888, 889]}, "(ζ, ζ, 0)": {"ζ = 0": [0, 0, 0, 137, 146, 159, 212, 212, 214, 219, 222, 289, 291, 292, 293, 294, 296, 306, 312, 334, 345, 346, 387, 393, 397, 401, 495, 497, 504, 506, 519, 566, 570, 575, 782, 792, 798, 801, 805, 815, 836, 925], "ζ = 1/2*": [117, 122, 147, 151, 173, 182, 185, 189, 197, 209, 235, 243, 276, 293, 301, 320, 336, 341, 343, 353, 358, 369, 372, 376, 410, 441, 468, 479, 487, 494, 536, 558, 563, 567, 784, 790, 797, 806, 816, 828, 840, 920], "ζ = 1": [142, 149, 151, 153, 180, 185, 192, 196, 212, 212, 257, 260, 263, 266, 311, 312, 312, 313, 340, 343, 366, 367, 399, 402, 458, 461, 466, 471, 480, 480, 533, 534, 562, 564, 783, 785, 806, 808, 814, 820, 888, 889]}, "(ζ, ζ, ζ)": {"ζ = 0": [0, 0, 0, 138, 146, 159, 212, 213, 214, 219, 222, 289, 291, 292, 293, 294, 296, 306, 315, 335, 345, 346, 387, 393, 397, 398, 494, 497, 505, 506, 519, 566, 570, 575, 782, 792, 799, 799, 805, 813, 836, 928], "ζ = 1/4*": [72, 75, 137, 144, 150, 164, 194, 196, 203, 205, 234, 260, 284, 289, 310, 318, 325, 325, 329, 331, 357, 362, 376, 382, 403, 411, 482, 487, 497, 501, 525, 565, 570, 573, 785, 786, 797, 801, 807, 821, 834, 934], "ζ = 1/2": [133, 133, 134, 134, 142, 179, 185, 200, 209, 223, 225, 248, 265, 274, 326, 329, 334, 339, 348, 357, 361, 365, 373, 380, 413, 416, 465, 472, 490, 497, 552, 552, 563, 569, 788, 793, 793, 805, 808, 811, 838, 940]}}, "density_of_states": {"bin_width_cm-1": 50, "percent_of_modes": [0, 1, 5, 12, 9, 6, 13, 11, 4, 10, 3, 6, 0, 0, 0, 7, 9, 1, 2]}, "mean_frequency_cm-1": 423, "mean_frequency_by_element_cm-1": {"Co": 217, "Si": 559, "O": 492}, "debye_temperature_of_the_mean_frequency_K": 812, "widest_gap_cm-1": 200, "branch_groups": [{"branches": 30, "range_cm-1": [0, 506], "kinetic_energy_percent": {"O": 51, "Co": 39}}, {"branches": 4, "range_cm-1": [518, 576], "kinetic_energy_percent": {"O": 84, "Si": 13}}, {"branches": 8, "range_cm-1": [776, 949], "kinetic_energy_percent": {"O": 67, "Si": 33}}], "zero_point_energy_meV_per_atom": 78.7, "vibrational_free_energy_meV_per_atom": {"50 K": 79, "100 K": 78, "200 K": 72, "298 K": 59, "600 K": -14, "1000 K": -164}, "vibrational_entropy_J_per_K_mol_atoms": {"50 K": 0.4, "100 K": 2.7, "200 K": 9.3, "298 K": 15.5, "600 K": 29.8, "1000 K": 41.7}, "isochoric_heat_capacity_J_per_K_mol_atoms": {"50 K": 1.4, "100 K": 5.9, "200 K": 13.4, "298 K": 17.6, "600 K": 22.5, "1000 K": 24.0}, "isochoric_specific_heat_at_298_K_J_per_g_K": 0.588, "mean_on_site_force_constant_N_per_m": {"Co": 190, "Si": 626, "O": 267}, "rms_displacement_along_one_axis_at_298_K_Å": {"Co": 0.065, "Si": 0.056, "O": 0.069}, "rms_displacement_along_one_axis_at_0_K_Å": {"Co": 0.039, "Si": 0.039, "O": 0.051}}, "measured": ["Measured on Co2SiO4 (Pnma): Debye temperature 551 K (300 K, from elastic constants).", "Measured on Co2SiO4 (Pnma): Debye temperature 548 K (single crystal, from elastic constants, mean sound speed from measured single-crystal elastic constants).", "Measured on Co2SiO4 (olivine, Pnma): heat capacity 134 J/(mol K), or 19.14 J/(K·mol of atoms) (298 K).", "Measured on Co2SiO4 (olivine, Pnma): heat capacity 133.4 J/(mol K) (single crystal, 298.15 K, adiabatic calorimetry).", "Measured on Co2SiO4 (olivine, Pnma): heat capacity 19.06 J/(K·mol of atoms) (single crystal, 298.15 K, adiabatic calorimetry).", "Measured: highest zone-centre phonon 838 cm⁻¹ (Raman).", "Measured on Co2SiO4 (olivine, Pnma): standard entropy 142.6 J/(mol K) (single crystal, 298.15 K, integration of adiabatic calorimetry heat capacity).", "Measured on Co2SiO4 (olivine, Pnma): standard entropy 142.6 J/(mol K), or 20.37 J/(K·mol of atoms) (298 K).", "Measured on Co2SiO4 (olivine, Pnma): standard entropy 142.6 J/(mol K) (298 K)."], "ground_state": {"method": "r²SCAN+U", "program": "dft", "energy_above_hull_meV_per_atom": 25, "magnetic_order": "ferromagnetic", "kind_of_order_is_decided_in_this_method": false}, "notes_on_the_results": {"notes": ["The zone's boundary is listed only where a wave doubles the cell. The softest mode there has 86% of its kinetic energy on Co and 12% on O, and moves the atoms mostly across the wavevector. Co moves furthest.", "The forces are those of its calculated ferromagnetic order at 0 K.", "Its d or f orbitals are ordered, and how its modes split depends on which of their states the search found.", "The remaining notes are on the crystal's structure and ground state.", "The crystal lies 25 meV per atom above another structure of this formula, one from the Materials Project in space group Pnma.", "The magnetic order is undecided, since the lowest states are too close to rank with confidence.", "The gap depends on the order: in r²SCAN+U and on the same k-points, another state, with opposed spins and no net moment, has a gap that is 0.07 eV wider."]}, "run_times": {"this_property": ["r²SCAN+U single point (14 atoms, 128 k-points, spin-polarised): 37 s on 4 vCPUs (AMD EPYC).", "r²SCAN+U single point, 118 runs (spin-polarised): from 21 s (14 atoms, 128 k-points) to 2.4 min (28 atoms, 64 k-points) on 16 vCPUs (AMD EPYC), summing to 98 min.", "PBEsol+U single point, 4 runs (14 atoms, spin-polarised): from 9 s (48 k-points, light settings) to 17 s (4×4×4 k-mesh) on 4 vCPUs (AMD EPYC), summing to 49 s.", "PBEsol+U search for the lowest filling of the orbitals, 2 runs (14 atoms, 16 k-points, spin-polarised, light settings): 7 to 87 s each on 4 vCPUs (AMD EPYC).", "PBEsol+U relaxation, 2 runs (14 atoms, spin-polarised): 16 s (4×4×4 k-mesh, 6 steps) and 16 s (300 k-points, 2 steps) on 16 vCPUs (AMD EPYC).", "PBEsol+U single point with band energies, 2 runs (14 atoms, 300 k-points, spin-polarised): 12 s (bands at 21 k-points) and 18 s (bands at 135 k-points) on 16 vCPUs (AMD EPYC).", "PBEsol+U DFPT permittivity and Born charges with their ground state (14 atoms, 5×5×5 k-mesh, 6×6×6 k-mesh for the field's response in a reduced basis, spin-polarised): 2.9 min on 16 vCPUs (AMD EPYC).", "phonopy, phonon spectrum and thermal properties from given force constants (14 atoms): 6 s on 4 vCPUs (AMD EPYC).", "phonopy, phonon density of states from given force constants (14 atoms): 3 s on 4 vCPUs (AMD EPYC).", "phonopy, phonon dispersion from given force constants (14 atoms): 1 s on 4 vCPUs (AMD EPYC).", "Together these used 27 vCPU-hours."]}}